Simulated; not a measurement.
{"formula": "ScGeSbO6", "space_group": "P4_2nm", "property": "point defect", "of": {"defect": "O vacancy", "site": ["O", "4c", 0.2069, 0.2069, 0.8257]}, "method": {"name": "DD-RSH-CAM supercell at one k-point, with the atoms held where r²SCAN left them after a search in PBEsol, and corrected for its size", "program": "Our DFT code for the hybrid's energies, with VASP 6.6.1 for the search and the defect's orbitals, our DFT code for the band gap and the permittivities, and pydefect 0.10.1 for the correction", "known_error": "Seven anion vacancies' levels were 0.2 eV from measured ones on average. Those checks against measurement, and any on this hybrid's levels in the notes, took its energies from VASP, and weren't repeated with our DFT code's, which are used here."}, "notes": ["In our tests on nine oxides of Zn, Cd or main-group metals, DD-RSH-CAM's gap was always wider than the measured one, by 0.7 eV on average. So this gap may be too wide, and levels may lie nearer one edge or both than is given.", "The remaining notes are on the crystal's structure and ground state.", "The gap in r²SCAN is typically 20 to 30% too narrow, by our tests."], "caution": "Some of these results are doubtful; see the notes after them.", "structure": {"cell": {"a": 4.631, "c": 9.16}, "sites": [["Sc", "2a", 0, 0, 0], ["Ge", "2a", 0, 0, 0.332], ["Sb", "2a", 0, 0, 0.6668], ["O", "4c", 0.184, 0.184, 0.4934], ["O", "4c", 0.1955, 0.1955, 0.1784], ["O", "4c", 0.2069, 0.2069, 0.8257]], "relaxed_in": "r²SCAN", "starting_structure": "a calculated one from the Alexandria database"}, "values": {"host_band_gap_eV": 5.11, "stable_charges": [2, 0], "further_charges_may_be_stable": true, "transition_levels": [{"charges": "+2/0", "above_valence_band_eV": 3.06, "below_conduction_band_eV": 2.04}]}, "ground_state": {"method": "r²SCAN", "program": "our DFT code", "energy_above_hull_meV_per_atom": 48, "magnetic_order": "none"}, "notes_on_the_results": {"notes": ["Charges from +2 to 0 were calculated, in a supercell of 90 atoms whose images lie 10.3 Å apart. There, at one mean-value k-point, away from Γ, VASP relaxed eight defect structures with PBEsol, and then, with r²SCAN, the best at each charge that the defect held. A relaxation stops, often at its first step in the second functional, once it is predicted to gain under 4 meV more in the first or 8 meV in the second, and that gain is counted. One that runs out of steps may have up to 50 meV left. The size correction (after Kumagai and Oba) uses a static permittivity of 12.4 to 14.9 by axis. Of three sites it is on the one that is lowest at a charge of +2, by 0.14 and 0.21 eV in PBEsol. Its other charges were started only there, and on another site its levels may differ.", "VASP then ran DD-RSH-CAM on three of the defect's structures and on the perfect cell, with the atoms held. Those are the states that were stable in r²SCAN or might become so, and the hybrid hasn't tested any other charge. The valence-band top is the perfect cell's highest level, moved by r²SCAN's step from its k-point to the true top, and the gap of 5.1 eV is DD-RSH-CAM's by our DFT code. These values leave out spin–orbit coupling, which hardly changes the ground state's gap. DD-RSH-CAM's share of exact exchange falls from 100% at short range to 24% at long range, which is the inverse of the crystal's electronic permittivity, and is half way between at 0.3 Å. Our DFT code then ran each of VASP's DD-RSH-CAM supercells again, with its own PAW files, starting from VASP's spins, and sought no other spin. The hybrid's energies and forces, the potentials for its size corrections and the perfect cell's levels are all our DFT code's. VASP's runs give only the shapes and heights of the defect's orbitals, which decide whether a state counts, and the atoms' shares of the spin.", "As the Fermi level rises through the gap, the defect's charge goes from +2 to 0. (+2/0) lies 3.06 eV above the valence-band top and 2.04 eV below the conduction-band bottom. It takes more than one electron at once, but there the charge +1 lies 0.02 eV higher, so near that a negative U isn't shown. No negative state was found to be stable in the gap.", "Counting from the valence-band top, the study from r²SCAN's energies, in HSE06's gap of 3.8 eV, has (+2/+1) at 1.99 eV; (+1/0) at 2.04 eV. That puts (+2/+1) 1.79 eV and (+1/0) 1.75 eV below HSE06's conduction-band bottom.", "At a charge of +2, its nearest Ge (at first 1.92 Å away) moves about 0.3 Å outwards, its nearest Sb (at first 1.99 Å away) moves about 0.3 Å outwards, and its nearest Sc (at first 2.09 Å away) moves about 0.2 Å outwards. At a charge of 0, its nearest Ge (at first 1.92 Å away) moves about 0.25 Å outwards, its nearest Sb (at first 1.99 Å away) moves about 0.2 Å inwards, and its nearest Sc (at first 2.09 Å away) moves about 0.1 Å outwards.", "At a charge of +1, DD-RSH-CAM leaves a force of 0.9 eV/Å, net of any in the perfect cell, on an atom of a localised state that misses being stable by 0.02 eV, so that state might gain up to some tenths of an eV by relaxing.", "No run was made at a negative charge, since the search stops where PBEsol shows no level of the defect's own for more electrons, so such a state isn't ruled out.", "The remaining notes are on the crystal's structure and ground state.", "The crystal lies 48 meV per atom above another structure of this formula, one from our own calculations in space group P321."]}, "run_times": {"this_property": ["Our DFT code, r²SCAN DFPT permittivity and Born charges with their ground state (18 atoms, 64 k-points, further k-points of its own for the field's response): 14 s on 16 vCPUs (AMD EPYC).", "Our DFT code, RPA@r²SCAN dielectric matrix at one q-point with its ground state (18 atoms, 4 k-points, 820 empty bands, 150 eV screening cutoff): 9 s on 16 vCPUs (AMD EPYC).", "Our DFT code, DD-RSH-CAM single point (18 atoms, 75 k-points): 25 s on 16 vCPUs (AMD EPYC).", "Our DFT code, r²SCAN single point (18 atoms, 75 k-points): 6 s on 4 vCPUs (AMD EPYC).", "Our DFT code, HSE06 single point (18 atoms, 75 k-points): 30 s on 16 vCPUs (AMD EPYC).", "Our DFT code, r²SCAN single point with band energies (18 atoms, 128 k-points, bands at 4 k-points): 9 s on 4 vCPUs (AMD EPYC).", "Our DFT code, r²SCAN DFPT Γ-point phonons, permittivity and Born charges with their ground state (18 atoms, 64 k-points, further k-points of its own for the field's response): 41 s on 16 vCPUs (AMD EPYC).", "pydefect, finite-size charge corrections, 12 runs: 2 to 5 s each on 4 vCPUs, summing to 32 s.", "Our DFT code, DD-RSH-CAM single point of a supercell, 4 runs (1 k-point): from 5.5 min (89 atoms) to 13 min (90 atoms) on 4 vCPUs (Intel Xeon), summing to 41 min.", "Its runs, timed or not, include those on the perfect crystal, and the semilocal search for the defect's structures."]}}